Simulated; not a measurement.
{"formula": "RhAsSe", "space_group": "Pca2_1", "property": "band gap under pressure", "method": {"name": "r²SCAN, from cells of slightly less and more volume with the shape and atoms relaxed, at 0 K", "program": "dft", "known_error": "In our tests of r²SCAN on nine mostly stiff crystals without moments, the gap's dE/d ln V was on average 1.0 eV from the measured one and its dE/dP 7 meV per GPa, though a soft crystal's error per GPa can be many times that."}, "structure": {"cell": {"a": 5.966, "b": 5.99, "c": 5.955}, "sites": [["Rh", "4a", 0.0066, 0.2428, 0], ["As", "4a", 0.1185, 0.1271, 0.3788], ["Se", "4a", 0.1166, 0.6361, 0.1133]], "relaxed_in": "r²SCAN", "starting_structure": "a calculated one from the Open Quantum Materials Database"}, "values": {"gap_slope_with_pressure_meV_per_GPa": 21.1, "gap_slope_with_log_volume_eV": -2.98, "least_direct_gap_slope_with_log_volume_eV": -2.57, "hydrostatic_bulk_modulus_GPa": 142}, "ground_state": {"method": "r²SCAN", "program": "dft", "energy_above_hull_meV_per_atom": 0, "band_gap_eV": 1.04, "magnetic_order": "none"}, "notes_on_the_results": {"notes": ["With 2% less and more volume (steps of 0.02 in ln V), and the shape and atoms relaxed, the pressure changes by +2.98 and −2.69 GPa, which is a bulk modulus of 142 GPa. Each 1% of volume changes a by 0.33%, b by 0.35% and c by 0.33%.", "The r²SCAN gap changes by +61 meV when squeezed and by −59 meV when stretched, so dE/d ln V is −2.98 eV and dE/dP is 21.1 meV per GPa.", "The least direct gap changes by +51 meV when squeezed and by −52 meV when stretched, so its dE/d ln V is −2.57 eV and its dE/dP is 18.1 meV per GPa.", "The remaining notes are on the crystal's structure and ground state.", "At its size, the gap in r²SCAN is typically 20 to 40% too narrow, by our tests, and can be under half the real one."]}, "run_times": {"this_property": ["r²SCAN relaxation in a fixed cell, 6 runs (12 atoms, 200 k-points): from 11 s to 25 s (both of those: 3 steps) on 16 vCPUs, summing to 97 s.", "r²SCAN single point with band energies, 3 runs (12 atoms, 54 k-points, bands at 47 k-points): 17 s each on 4 vCPUs (AMD EPYC), summing to 51 s.", "Together these used 29 vCPU-minutes."]}}